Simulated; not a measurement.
{"formula": "Ni5Pt6Sn", "space_group": "Immm", "property": "magnetic ground state among collinear orders", "method": {"name": "r²SCAN", "program": "dft", "known_error": "On metals of V to Ni other than oxides and halides in our tests, it told rightly whether a magnet has a net moment or is an antiferromagnet in 82 of 96, made strong magnets' net moments 14% too large on average, and gave moments to 13 of 22 that have no magnetic order. Its competing phases and elements may have used any of our builds. Put on one zero, their energies agreed within 0.13 meV per atom in nine of ten, but about one magnetic run in fifty ended in another state."}, "notes": ["The moments are spins alone, and a site's is that within a sphere whose radius is about 0.4 of its atom's shortest bond.", "A label such as Ni1 counts that element's sites, in the structure's order.", "The values with spin–orbit coupling rest on a further run, with no atom moved and the spins started along c. All the others leave it out.", "Moments that are too large can reverse the polarisation's sign, as they do in iron.", "In our tests r²SCAN made most magnetic metals' net moments too large, a few by over half. A weak moment can be several times too large, and even a large one may not be real."], "caution": "Some of these results are doubtful; see the notes after them.", "values": {"magnetic_order": "ferromagnetic", "kind_of_order_is_decided_in_this_method": true, "net_moment_μB_per_formula_unit": 5.76, "magnetisation_T": 0.4, "site_moments_μB": {"Ni1": 1.0, "Ni2": 0.83, "Ni3": 0.95, "Pt1": 0.25, "Pt2": 0.28}, "spin_polarisation_at_fermi_level_percent": -64, "with_spin_orbit": {"sizes_of_spin_moments_μB": {"Ni": {"from": 0.83, "to": 0.99}, "Pt": 0.27}, "net_spin_moment_μB_per_formula_unit": 5.73}, "without_it_on_the_same_k_points": {"sizes_of_spin_moments_μB": {"Ni": {"from": 0.85, "to": 1.02}, "Pt": 0.28}, "net_spin_moment_μB_per_formula_unit": 5.92}, "list_of_orders": [{"order": "parallel spins", "energy_meV_per_magnetic_atom": 0}, {"order": "spins opposed in none of the Ni2–Ni3 pairs at 2.72 Å, none of the Ni1–Ni3 pairs at 2.80 Å, half of the Ni2–Ni3 pairs at 3.62 Å and all of the Ni2–Ni2 pairs at 3.94 Å", "energy_meV_per_magnetic_atom": 21}, {"order": "spins opposed in none of the Ni2–Ni3 pairs at 2.72 Å, none of the Ni1–Ni3 pairs at 2.80 Å, half of the Ni2–Ni3 pairs at 3.62 Å and none of the Ni2–Ni2 pairs at 3.94 Å", "energy_meV_per_magnetic_atom": 22}, {"order": "spins opposed in all of the Ni2–Ni3 pairs at 2.72 Å, all of the Ni1–Ni3 pairs at 2.80 Å, all of the Ni2–Ni3 pairs at 3.62 Å and none of the Ni2–Ni2 pairs at 3.94 Å", "energy_meV_per_magnetic_atom": 36}]}, "structure": {"cell": {"a": 3.921, "b": 7.227, "c": 11.705}, "sites": [["Ni", "2a", 0, 0, 0], ["Ni", "4i", 0, 0, 0.3322], ["Ni", "4j", 0.5, 0, 0.1709], ["Pt", "4h", 0, 0.2683, 0.5], ["Pt", "8l", 0, 0.242, 0.1696], ["Sn", "2d", 0.5, 0, 0.5]], "relaxed_in": "r²SCAN", "starting_structure": "a calculated one from the Alexandria database"}, "ground_state": {"method": "r²SCAN", "program": "dft", "energy_above_hull_meV_per_atom": 27}, "notes_on_the_results": {"notes": ["By their coarse meshes of k-points, the list's energies can be several meV off.", "The polarisation is averaged over about 0.1 eV, and is negative since it favours the minority spin.", "This is the lowest state found from 23 collinear starts. The list's distances and energies, per Ni, are from rougher runs with fewer k-points, on the structure relaxed from parallel spins. With the two compared states relaxed and with the full k-points, the best other state lies 18.3 meV per Ni higher. The list leaves out further states, from +33 up."]}}